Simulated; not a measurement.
{"formula": "Ir2Ge5", "space_group": "C2/c", "property": "orbital make-up of the electronic states", "method": {"name": "r²SCAN, with Löwdin's projections of the states", "program": "our DFT code", "known_error": "In our tests on 61 crystals, our DFT code and VASP agreed within 0.05 eV on a centre and 1 point on a share nine times in ten, but another choice of orbitals often changes a share by 10 to 60% of itself, and typically moves a centre by 0.1 eV, or by 0.3 for an early metal's d and 0.7 for a metal's p."}, "notes": ["Our DFT code projects the states on free atoms' orbitals, made orthogonal by Löwdin's method, and our own script averages over energy, so counts and shares are approximate.", "A shell's centre is the mean energy of the middle 80% of its filled states, over all its element's atoms, and its marks are the means around their 10% and 90% points. Its count includes its share of the bonds, so a formally empty shell has one too.", "Energies are from the Fermi level, and states are counted down to −12 eV, or −17 for Ge 4s and Ge 4p. A shell may have gaps between its marks, so its centre is a mean and needn't be a level. Weight in a distant band can pull a mark far out, and the centre too.", "Densities of states are of both spins, and are converged to about 5%, except beside narrow peaks and in dips. Those at the Fermi level are averaged over about 0.1 eV, so beside a steep edge they take in its tail.", "The rest of the states lies in shells that aren't named, such as most elements' outer s, or in no orbital, as between the atoms. Most metals' empty p shells aren't projected on, so their neighbours' counts and shares take in part of that weight.", "These states are calculated without spin–orbit coupling, which would split Ir 5d."], "values": {"filled_shells": {"Ir 5d": {"electrons_per_atom": 8.0, "centre_eV": -3.35, "lower_mark_eV": -6.2, "upper_mark_eV": -1.5}, "Ge 4s": {"electrons_per_atom": 1.4, "centre_eV": -8.64, "lower_mark_eV": -11.9, "upper_mark_eV": -2.9}, "Ge 4p": {"electrons_per_atom": 2.6, "centre_eV": -4.05, "lower_mark_eV": -9.5, "upper_mark_eV": -0.8}}, "states_at_the_fermi_level_per_eV_per_atom": 0.31, "mean_states_per_eV_per_atom_in_ranges_from_the_fermi_level": {"−1.5 to 0 eV": 0.44, "−0.3 to 0 eV": 0.32, "0 to 0.3 eV": 0.3, "0 to 1.5 eV": 0.25}, "shares_at_the_fermi_level_percent": {"Ge 4p": 61, "Ir 5d": 24, "Ge 4s": 9, "the rest": 6}, "states_at_the_fermi_level_per_eV_per_atom_of_its_element": {"Ir 5d": 0.27, "Ge 4s": 0.038, "Ge 4p": 0.27}}, "structure": {"cell": {"a": 12.724, "b": 6.279, "c": 6.107, "beta": 104.12}, "sites": [["Ir", "8f", 0.1105, 0.2376, 0.1028], ["Ge", "4e", 0, 0.9473, 0.25], ["Ge", "8f", 0.0907, 0.385, 0.4752], ["Ge", "8f", 0.1997, 0.1323, 0.7677]], "relaxed_in": "r²SCAN", "starting_structure": "a calculated one from the Alexandria database"}, "ground_state": {"method": "r²SCAN", "program": "our DFT code", "energy_above_hull_meV_per_atom": 80, "magnetic_order": "none"}, "notes_on_the_results": {"notes": ["Within 1.5 eV of the Fermi level the density of states, per eV and atom and averaged over about 0.1 eV, is highest (0.56) at the lower end of that range. Within 1.5 eV of the Fermi level it is lowest (0.15) at +1.00 eV."]}, "run_times": {"this_property": ["Our DFT code, r²SCAN single point with density of states (14 atoms, 294 k-points, 1,584-point k-mesh for the density of states): 80 s on 16 vCPUs (AMD EPYC)."]}}